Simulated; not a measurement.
{"formula": "Ti4P3", "space_group": "I-43d", "property": "surface energy and work function", "of": {"face": "(1 1 0)", "termination": "half a plane of Ti, with TiP at 0.69 Å beneath it as cut"}, "method": {"name": "r²SCAN on a slab", "program": "dft", "known_error": "In our r²SCAN tests, work functions were 0.2 eV too low on average and up to 0.7 (37 faces of 16 crystals), and five elements' mean surface energies within 21% of measurement; compounds' are untested."}, "notes": ["The surface stress is rough: in our test on one face of a metal, it went from 0.8 to 1.9 N/m with the mesh and the thickness.", "The cut leaves half of one plane on each side, and a face that ends in a whole plane can have very different values.", "The cut breaks 30.9 Ti–P (2.45 to 2.69 Å) and 15.4 Ti–Ti (2.87 to 3.21 Å) bonds per nm², for the two new faces together.", "The slab is bare and stoichiometric. A learned potential (PET-OMat) chose its cut and starting positions, from which r²SCAN relaxed it. A reconstruction may have been missed, and no other thickness was tried."], "structure": {"cell": {"a": 7.412}, "sites": [["Ti", "16c", 0.0686, 0.0686, 0.0686], ["P", "12a", 0.375, 0, 0.25]], "relaxed_in": "r²SCAN", "starting_structure": "a measured one from the Crystallography Open Database", "slab": {"atoms": 28, "thickness_A": 10.5, "surface_cell": {"a": 6.42, "b": 6.42, "gamma": 109.5}}}, "values": {"surface_energy_J_per_m2": 1.87, "work_function_eV": 3.08, "tensile_surface_stress_averaged_over_directions_N_per_m": 1.5, "outer_atoms_move_out_from_slab_middle_A": {"Ti": -0.32}}, "ground_state": {"method": "r²SCAN", "program": "dft", "energy_above_hull_meV_per_atom": 39, "magnetic_order": "none"}, "notes_on_the_results": {"notes": ["Another cut of this face gives 1.79 J/m², as the mean of its two sides.", "Another cut of this face gives 1.78 J/m²."]}, "run_times": {"this_property": ["The learned potential PET-OMat, first guess at the structure, which DFT may not use (14 atoms): 7 s on 4 vCPUs (Intel Xeon).", "The learned potential PET-OMat, screening and relaxations of candidate slabs, 3 runs (at most 112 atoms): from 46 s (1 face) to 1.8 min (8 faces) on 16 vCPUs, summing to 3.7 min.", "r²SCAN relaxation in a fixed cell, 8 runs (cell with vacuum): from 53 s (42 atoms, 25 k-points, 5 steps) to 4.3 min (84 atoms, 15 k-points, 5 steps) on 16 vCPUs (AMD EPYC), summing to 17 min.", "r²SCAN single point, 10 runs: from 72 s (42 atoms, 64 k-points, cell with vacuum) to 3.5 min (70 atoms, 40 k-points, cell with vacuum) on 16 vCPUs (AMD EPYC), summing to 23 min.", "r²SCAN single point, 3 runs (14 atoms): from 2.7 min (1,053 k-points) to 5.5 min (1,120 k-points) on 4 vCPUs (AMD EPYC), summing to 11 min.", "Together these used 12 vCPU-hours.", "These runs were for 8 cuts of its faces together."]}}